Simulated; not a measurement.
{"material": "amorphous Ba₀.₈Zr₀.₂O₁.₂ on InGaAs₂", "family": "amorphous insulators on silicon, germanium and other cubic channels", "design": {"channel": "InGaAs2", "host": "Ba", "guest": "Zr", "share": 0.2, "nitrogen": 0}, "what": "one cell of amorphous Ba₀.₈Zr₀.₂O₁.₂", "formula": "Ba32Zr8O48", "method": "Quenched from the melt with the learned potential PET-MAD, which also gave the vibrations, and relaxed with its cell in r²SCAN (our DFT code). The gap with vibrations is from one snapshot, so its difference from the gap at rest is noisy. A gap is at Γ. It passes over one filled level for every 20 anions, and up to as many empty ones that are spread over fewer than ten atoms. Our DFT code is version 0.2.0, and VASP is version 6.6.1, in our patched build r10. PET-MAD gives forces in two ways, as the gradient of its energy and by a quicker direct prediction, which needn't agree with it. This cell was quenched with the gradient, and the glasses in the method's own check against measurements with the direct forces. The optical permittivity is from r²SCAN in VASP.", "check_against_measurements": {"summary": "This method failed its check, against internal photoemission from one group on 12 channels and photoemission from seven groups on silicon. Between channels, a change in the insulator's conduction edge over the channel's valence edge was 0.68 eV off (root mean square), where 0.5 was allowed and predicting no change gives 0.70. A change of insulator was 0.69 eV off for electrons, against 0.64, and 0.87 for holes, against 0.92. Without silica, both were about twice as far off as predicting no change. Against internal photoemission, the conduction edges of insulators other than silica lay 0.5 eV too low on silicon, on average, and 0.5 eV too high on germanium. Barriers for holes were 0.7 eV too high on average, and Al₂O₃'s and HfO₂'s on silicon 0.9 to 2.3 eV too high. Nine of the alloy channels weren't compared, SiGe among them. The channel's gap, which the barrier for electrons subtracts, is unchecked, as are the density, the permittivity and the bonds.", "properties": {}}, "caveats": ["By our own rule, a cell is partly crystallised if its cations' strongest Bragg peak is over half a perfect crystal's. Glassy ones have 0.15 to 0.4 of it, and some lie between.", "The hybrid's gaps of these glasses can miss those of real films by about 2 eV either way. Silica's is 9.9 eV against a measured 8.9 (Afanas'ev and Stesmans, 2000)."], "quench_ps": 13.8, "partly_crystallised": false, "density_g_cm3": 5.05, "optical_permittivity_zz": 3.51, "gap_ev": {"r2scan": 2.653, "hse06": 3.528, "dielectric_dependent_pbe0": 4.531, "dielectric_dependent_pbe0_with_vibrations": 4.46}, "cations": {"Ba": {"anions_around": 5.156, "median_bond_angstrom": 2.672}, "Zr": {"anions_around": 5.125, "median_bond_angstrom": 2.049}}, "largest_force_left_ev_angstrom": 0.197, "structure_from_learned_potential": {"lattice_angstrom": [[12.682, 0.0, 0.0], [0.0, 12.682, 0.0], [0.0, 0.0, 12.682]], "sites_fractional": [["O", 0.8571, 0.3953, 0.4365], ["O", 0.9439, 0.0751, 0.9928], ["Ba", 0.8068, 0.1254, 0.848], ["O", 0.1953, 0.093, 0.0174], ["O", 0.9879, 0.5167, 0.9167], ["Zr", 0.5067, 0.0515, 0.3515], ["Ba", 0.6257, 0.406, 0.046], ["Ba", 0.1374, 0.9628, 0.4307], ["O", 0.5241, 0.5829, 0.133], ["O", 0.5932, 0.9643, 0.4488], ["Ba", 0.7243, 0.8505, 0.7019], ["O", 0.7095, 0.2297, 0.987], ["Ba", 0.8774, 0.3748, 0.9855], ["Ba", 0.5658, 0.2122, 0.6383], ["Zr", 0.9912, 0.7864, 0.2647], ["Ba", 0.6716, 0.7073, 0.0075], ["O", 0.7239, 0.6587, 0.6677], ["O", 0.0523, 0.7571, 0.8797], ["O", 0.9082, 0.2905, 0.8164], ["Ba", 0.0669, 0.4177, 0.7649], ["O", 0.1277, 0.2754, 0.6122], ["O", 0.9283, 0.6682, 0.3911], ["O", 0.2214, 0.2019, 0.2425], ["O", 0.8659, 0.7951, 0.174], ["Zr", 0.9846, 0.7432, 0.5273], ["O", 0.0733, 0.6636, 0.2076], ["Ba", 0.1046, 0.887, 0.7356], ["Ba", 0.2664, 0.006, 0.1716], ["Ba", 0.663, 0.0874, 0.1199], ["Ba", 0.9451, 0.8746, 0.9968], ["O", 0.6372, 0.6838, 0.3669], ["O", 0.5465, 0.18, 0.2502], ["O", 0.7553, 0.1511, 0.6362], ["Ba", 0.6918, 0.3043, 0.3599], ["O", 0.9587, 0.8711, 0.4021], ["O", 0.3387, 0.1833, 0.7122], ["O", 0.9167, 0.8471, 0.6251], ["Ba", 0.1202, 0.6163, 0.9949], ["O", 0.9998, 0.6159, 0.6255], ["Ba", 0.3926, 0.0076, 0.6088], ["Ba", 0.6103, 0.5237, 0.7687], ["O", 0.2404, 0.5145, 0.8401], ["O", 0.1355, 0.7795, 0.5304], ["Ba", 0.9669, 0.0913, 0.2141], ["Ba", 0.7135, 0.8678, 0.302], ["O", 0.5156, 0.697, 0.8685], ["O", 0.7298, 0.5365, 0.9338], ["O", 0.7862, 0.0672, 0.2793], ["O", 0.4221, 0.6119, 0.3571], ["O", 0.2696, 0.4119, 0.1099], ["O", 0.5385, 0.4276, 0.3564], ["O", 0.045, 0.2688, 0.0578], ["Ba", 0.8889, 0.6527, 0.8044], ["Zr", 0.1781, 0.1646, 0.707], ["O", 0.0852, 0.9104, 0.2175], ["Ba", 0.4348, 0.4667, 0.5156], ["Ba", 0.039, 0.3219, 0.4344], ["Zr", 0.0764, 0.1499, 0.9422], ["Ba", 0.3328, 0.3241, 0.8846], ["O", 0.0731, 0.4074, 0.2519], ["O", 0.7816, 0.8297, 0.8933], ["Zr", 0.1546, 0.3173, 0.1578], ["O", 0.1992, 0.0391, 0.6074], ["Zr", 0.4442, 0.7536, 0.7405], ["O", 0.154, 0.2578, 0.844], ["O", 0.0767, 0.0711, 0.7988], ["Ba", 0.9036, 0.525, 0.2567], ["O", 0.6348, 0.3886, 0.6054], ["Ba", 0.2084, 0.6358, 0.6786], ["O", 0.4242, 0.6417, 0.6326], ["Ba", 0.41, 0.3231, 0.249], ["O", 0.5436, 0.9542, 0.2276], ["O", 0.4747, 0.1776, 0.4679], ["O", 0.5187, 0.8649, 0.6656], ["O", 0.2857, 0.3944, 0.404], ["Ba", 0.3901, 0.5821, 0.9796], ["Ba", 0.2308, 0.5586, 0.2984], ["Ba", 0.8288, 0.3274, 0.6343], ["Ba", 0.8514, 0.036, 0.4866], ["O", 0.4885, 0.436, 0.912], ["Ba", 0.7607, 0.5741, 0.4978], ["O", 0.299, 0.8024, 0.7528], ["O", 0.7064, 0.4825, 0.2373], ["O", 0.3535, 0.0054, 0.3789], ["Zr", 0.5679, 0.5665, 0.2817], ["Ba", 0.2748, 0.2036, 0.4547], ["O", 0.0101, 0.1284, 0.4103], ["Ba", 0.4794, 0.7744, 0.4559]]}, "structure_after_r2scan": {"lattice_angstrom": [[12.837, 0.804, -0.212], [0.804, 12.07, 0.152], [-0.212, 0.152, 12.562]], "sites_fractional": [["O", 0.8373, 0.4603, 0.3473], ["O", 0.9836, 0.0556, 0.983], ["Ba", 0.7974, 0.0868, 0.8831], ["O", 0.2289, 0.1697, 0.0572], ["O", 0.9745, 0.5217, 0.8715], ["Zr", 0.5215, 0.0779, 0.3961], ["Ba", 0.6394, 0.3588, 0.0643], ["Ba", 0.1106, 0.0556, 0.4384], ["O", 0.509, 0.6329, 0.0893], ["O", 0.5666, 0.0432, 0.5512], ["Ba", 0.7005, 0.8858, 0.6718], ["O", 0.7504, 0.1604, 0.0795], ["Ba", 0.8948, 0.3662, 0.9463], ["Ba", 0.6041, 0.2153, 0.6348], ["Zr", 0.0237, 0.8265, 0.286], ["Ba", 0.658, 0.7043, 0.9816], ["O", 0.6786, 0.6531, 0.7188], ["O", 0.0524, 0.7574, 0.8885], ["O", 0.7755, 0.2875, 0.8089], ["Ba", 0.0761, 0.4502, 0.7176], ["O", 0.096, 0.2573, 0.5996], ["O", 0.0301, 0.6626, 0.3696], ["O", 0.2042, 0.2306, 0.2921], ["O", 0.8822, 0.8978, 0.239], ["Zr", 0.986, 0.7061, 0.5185], ["O", 0.0555, 0.7221, 0.1606], ["Ba", 0.1671, 0.8459, 0.7578], ["Ba", 0.3077, 0.0368, 0.2208], ["Ba", 0.6377, 0.0271, 0.1609], ["Ba", 0.9451, 0.8575, 0.0194], ["O", 0.5976, 0.6537, 0.396], ["O", 0.4745, 0.1382, 0.2251], ["O", 0.7854, 0.0839, 0.6579], ["Ba", 0.7297, 0.2976, 0.3612], ["O", 0.0128, 0.8688, 0.4486], ["O", 0.3132, 0.1954, 0.7086], ["O", 0.8359, 0.7756, 0.5433], ["Ba", 0.1141, 0.5801, 0.9878], ["O", 0.9521, 0.5458, 0.5608], ["Ba", 0.3918, 0.9794, 0.6304], ["Ba", 0.6401, 0.4578, 0.7975], ["O", 0.2389, 0.493, 0.8275], ["O", 0.0859, 0.6982, 0.6412], ["Ba", 0.9252, 0.1157, 0.1878], ["Ba", 0.7079, 0.8077, 0.3493], ["O", 0.4988, 0.7007, 0.8535], ["O", 0.7364, 0.5013, 0.9858], ["O", 0.6778, 0.0774, 0.3474], ["O", 0.4093, 0.6206, 0.2985], ["O", 0.2594, 0.4059, 0.1013], ["O", 0.5847, 0.437, 0.2508], ["O", 0.0299, 0.2528, 0.0774], ["Ba", 0.8945, 0.6961, 0.78], ["Zr", 0.1715, 0.1534, 0.7168], ["O", 0.1137, 0.9471, 0.2595], ["Ba", 0.4895, 0.4741, 0.4598], ["Ba", 0.0129, 0.3888, 0.4133], ["Zr", 0.1055, 0.1377, 0.9603], ["Ba", 0.3263, 0.3052, 0.9048], ["O", 0.0647, 0.4417, 0.2141], ["O", 0.7806, 0.8629, 0.8817], ["Zr", 0.1532, 0.3095, 0.1561], ["O", 0.1799, 0.0196, 0.6285], ["Zr", 0.5124, 0.6961, 0.6971], ["O", 0.0771, 0.2485, 0.8349], ["O", 0.1864, 0.0432, 0.8527], ["Ba", 0.8827, 0.5762, 0.2016], ["O", 0.7042, 0.3567, 0.5523], ["Ba", 0.2793, 0.5799, 0.6388], ["O", 0.4864, 0.5451, 0.6473], ["Ba", 0.4168, 0.3343, 0.2385], ["O", 0.5302, 0.9204, 0.3198], ["O", 0.4903, 0.2503, 0.4337], ["O", 0.5384, 0.8196, 0.5966], ["O", 0.2862, 0.4641, 0.456], ["Ba", 0.3903, 0.5812, 0.9525], ["Ba", 0.2084, 0.5736, 0.2837], ["Ba", 0.8779, 0.2527, 0.6419], ["Ba", 0.8375, 0.0085, 0.4703], ["O", 0.494, 0.3903, 0.9259], ["Ba", 0.7496, 0.5636, 0.5296], ["O", 0.3485, 0.7632, 0.6638], ["O", 0.691, 0.6872, 0.196], ["O", 0.3634, 0.0454, 0.4294], ["Zr", 0.5602, 0.6051, 0.2373], ["Ba", 0.291, 0.2589, 0.4911], ["O", 0.9247, 0.1758, 0.4031], ["Ba", 0.4296, 0.7919, 0.4212]]}, "run_times": ["r²SCAN and HSE06 on the channel's crystal in our DFT code (8 atoms): 279 s on 16 vCPUs (AMD EPYC).", "melt and quench of the insulator on the channel with PET-MAD, 10 runs (221 atoms): 909 to 2,658 s each on 16 vCPUs (AMD EPYC).", "r²SCAN relaxation of the stack in our DFT code, 10 runs (221 atoms): 402 to 1,176 s each on 16 vCPUs (Intel Xeon).", "melt, quench and vibrations of the glass with PET-MAD, on its energy's gradient, 6 runs (88 atoms): 2,381 to 2,729 s each on 4 vCPUs (AMD EPYC).", "r²SCAN relaxation of the glass in our DFT code, 6 runs (88 atoms): 186 to 476 s each on 16 vCPUs (AMD EPYC, Intel Xeon).", "levels of the glass in our DFT code, once with HSE06 and twice with dielectric-dependent PBE0, 6 runs (88 atoms): 244 to 349 s each on 16 vCPUs (AMD EPYC)."]}